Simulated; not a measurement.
{"material": "Pd on α-Ga₂O₃(0001)", "family": "contacts to zinc oxide and gallium oxide", "design": {"semiconductor": "alpha-Ga2O3", "face": "(0001)", "contact": "Pd"}, "name": "Pd on α-Ga₂O₃(0001)", "semiconductor": "alpha-Ga2O3", "semiconductor_face": "(0001)", "contact": "Pd", "contact_structure": "fcc", "contact_space_group": "Fm-3m", "spin": "none, so any magnetic order is left out", "terminating_element": null, "segregated_element": null, "method": "Periodic cells of alternating semiconductor and contact, each with two interfaces and its own orientation of the contact, which takes the strain. The learned potential PET-MAD chose each cell's endings and arrangement. Our DFT code then relaxed all but the semiconductor's middle in r²SCAN (PAW, 480 eV). A barrier joins r²SCAN's Fermi level to the bulk's HSE06 band edges through the electrostatic potential in that middle, with spin–orbit coupling in the valence edge. It and the interface energy are means of the cell's two interfaces. The interface energy is against the bulk semiconductor and the strained contact, whose strain energy is the learned potential's, at the chemical potentials given, which are in the middle of any range that is left free, and against the pure element for any added atoms. That with no reservoir has each cell at the potentials that favour it least, of those that the two crystals allow. A relaxation has settled once its forces are under 0.12 eV/Å and the next step promises under 0.03 eV, or once they are under 0.35 eV/Å and two steps have gained under 0.03 eV.", "check_against_measurements": {"summary": "This method failed its comparison with measurements on such contacts. Against published electron barriers of 28 contacts on ZnO and β-Ga₂O₃, it was 0.57 eV off (root mean square), and 0.28 eV too low on average. The difference between two contacts was 0.75 eV off, which is worse than the 0.25 eV of predicting none, as it makes barriers vary with the metal far more than measured ones do. Compounds and interface energies are unchecked. That comparison came before the search was made to favour stoichiometric faces, and a rerun of most of its cases was still worse than predicting none. The calculated gaps of ZnO and β-Ga₂O₃ are only 2.50 and 4.19 eV, against a measured 3.35 (as quoted in Allen's thesis, University of Canterbury, 2008) and 4.88 (as quoted by Mock et al., Physical Review B 96, 245205, 2017), so hole barriers are probably too low. So these values are this method's, and aren't known to be a real contact's.", "properties": {}}, "notes": ["with one cell, the barrier is that of the arrangement found, and another search could give a different one", "every interface is clean and at 0 K; the search lets the outer 3 to 4 Å of each crystal mix, which for a reactive metal can take up most or all of the contact, as that may be only 11 Å thick", "the search is short and can miss the lowest arrangement, and the barriers have no image lowering or band bending", "the k-mesh is shifted to leave out the zone's centre, so states at a band's very edge aren't sampled; a negative barrier means that the Fermi level lies in the band, and its size is rough", "VASP supplied the band edges' small steps from the k-mesh to the true extrema, and the spin–orbit shift", "in choosing the cells, any more or less O than a stoichiometric face has was priced at whichever end of the semiconductor's range of chemical potentials favours it least"], "electron_barrier_eV": 1.93, "hole_barrier_eV": 2.69, "hse06_band_gap_eV": 4.62, "interface_energy_J_per_m2": 1.62, "interface_energy_with_no_reservoir_J_per_m2": 1.62, "values_are": "means over the cells", "cells_without_a_result": 0, "barrier_standard_error_eV": 0.27, "barrier_standard_error_is": "from the 0.27 eV by which such a contact's cells usually scatter", "chemical_potentials_against_the_elements_eV": {"Ga": -2.59, "O": -1.72, "Pd": 0.0}, "cells": [{"contact_face": "(111)", "contact_strains_percent": [4.1, 4.1], "area_angstrom2": 43.0, "formula": "Ga40O60Pd42", "electron_barrier_eV": 1.93, "hole_barrier_eV": 2.69, "interface_energy_J_per_m2": 1.62, "k_mesh": [6, 4, 1], "largest_force_eV_per_angstrom": 0.07, "relaxation_settled": true, "thickest_mixed_layer_angstrom": 0.0, "contact_atoms": 42, "contact_atoms_over_3.6_angstrom_from_the_semiconductors": 30, "structure_from_the_learned_potential": {"lattice_angstrom": [[4.984, 0.0, 0.0], [0.0, 8.633, 0.0], [1.669, -0.013, 37.967]], "species": ["Pd", "Pd", "Pd", "Pd", "Pd", "Pd", "Pd", "Pd", "Pd", "Pd", "Pd", "Pd", "Ga", "Ga", "O", "O", "O", "O", "O", "O", "Ga", "Ga", "Ga", "Ga", "O", "O", "O", "O", "O", "O", "Ga", "Ga", "Ga", "Ga", "O", "O", "O", "O", "O", "O", "Ga", "Ga", "Ga", "Ga", "O", "O", "O", "O", "O", "O", "Ga", "Ga", "Ga", "Ga", "O", "O", "O", "O", "O", "O", "Ga", "Ga", "Ga", "Ga", "O", "O", "O", "O", "O", "O", "Ga", "Ga", "Ga", "Ga", "O", "O", "O", "O", "O", "O", "Ga", "Ga", "Ga", "Ga", "O", "O", "O", "O", "O", "O", "Ga", "Ga", "Ga", "Ga", "O", "O", "O", "O", "O", "O", "Ga", "Ga", "Ga", "Ga", "O", "O", "O", "O", "O", "O", "Ga", "Ga", "Pd", "Pd", "Pd", "Pd", "Pd", "Pd", "Pd", "Pd", "Pd", "Pd", "Pd", "Pd", "Pd", "Pd", "Pd", "Pd", "Pd", "Pd", "Pd", "Pd", "Pd", "Pd", "Pd", "Pd", "Pd", "Pd", "Pd", "Pd", "Pd", "Pd"], "cartesian_positions_angstrom": [[2.49, 1.438, -13.558], [4.982, 5.754, -13.558], [4.981, 8.633, -13.548], [2.488, 4.317, -13.547], [2.489, 7.194, -13.483], [4.982, 2.877, -13.483], [1.622, 0.07, -11.356], [4.114, 4.386, -11.356], [4.232, 7.186, -11.357], [1.74, 2.87, -11.357], [4.106, 1.369, -11.356], [1.614, 5.685, -11.355], [0.002, 2.877, -9.474], [2.494, 7.194, -9.474], [4.054, 1.376, -8.984], [1.562, 5.693, -8.984], [4.259, 7.135, -8.98], [1.66, 0.117, -8.98], [1.767, 2.818, -8.98], [4.152, 4.433, -8.98], [2.492, 4.316, -8.056], [4.985, -0.001, -8.056], [4.985, 5.754, -7.703], [2.493, 1.438, -7.703], [3.271, 5.64, -6.743], [3.251, 2.979, -6.743], [0.759, 7.294, -6.743], [0.957, 4.328, -6.742], [3.45, 0.012, -6.742], [0.779, 1.325, -6.742], [0.0, 2.878, -5.896], [2.493, 7.194, -5.896], [4.985, -0.0, -5.29], [2.492, 4.316, -5.29], [1.736, 8.502, -4.485], [4.231, 1.567, -4.484], [1.512, 2.88, -4.486], [4.227, 4.185, -4.485], [1.738, 5.884, -4.485], [4.005, 7.197, -4.486], [2.492, 1.439, -3.657], [0.0, 5.755, -3.657], [0.0, 2.878, -3.064], [2.492, 7.194, -3.064], [0.757, 4.445, -2.24], [3.249, 2.75, -2.24], [0.979, 1.439, -2.24], [3.249, 0.128, -2.24], [0.757, 7.066, -2.24], [3.471, 5.755, -2.24], [2.492, 4.316, -1.417], [0.0, 0.0, -1.417], [2.492, 1.439, -0.823], [0.0, 5.755, -0.823], [4.228, 1.311, 0.0], [1.736, 3.006, 0.0], [4.005, 4.316, 0.0], [1.736, 5.627, 0.0], [4.228, 7.322, 0.0], [1.513, 8.633, 0.0], [0.0, 2.878, 0.823], [2.492, 7.194, 0.823], [2.492, 4.316, 1.417], [4.984, 8.633, 1.417], [3.249, 5.884, 2.24], [0.757, 4.188, 2.24], [3.471, 2.878, 2.24], [0.757, 1.567, 2.24], [3.249, 8.505, 2.24], [0.979, 7.194, 2.24], [0.0, 5.755, 3.064], [2.492, 1.439, 3.064], [0.0, 2.878, 3.657], [2.492, 7.194, 3.657], [1.735, 2.747, 4.488], [4.23, 4.445, 4.488], [1.512, 5.757, 4.487], [4.227, 7.064, 4.487], [1.738, 0.129, 4.488], [4.005, 1.441, 4.487], [2.492, 4.317, 5.297], [4.984, 8.633, 5.297], [-0.0, 5.756, 5.904], [2.492, 1.44, 5.905], [0.758, 7.326, 6.728], [3.474, 8.63, 6.728], [3.251, 3.01, 6.728], [0.981, 4.314, 6.728], [0.754, 1.312, 6.729], [3.246, 5.628, 6.73], [2.492, 7.195, 7.534], [4.984, 2.879, 7.534], [4.984, 8.634, 8.136], [2.492, 4.318, 8.136], [1.734, 8.532, 8.987], [1.539, 2.868, 8.986], [4.225, 4.215, 8.987], [4.031, 7.184, 8.986], [4.205, 1.553, 8.986], [1.713, 5.87, 8.986], [4.984, 5.756, 9.944], [2.492, 1.44, 9.944], [2.492, 7.195, 10.297], [4.984, 2.878, 10.297], [3.424, 5.817, 11.222], [0.932, 1.501, 11.222], [3.326, 2.76, 11.225], [0.727, 4.373, 11.225], [0.834, 7.076, 11.225], [3.219, 0.056, 11.225], [2.493, 4.318, 11.711], [4.985, 8.634, 11.711], [0.745, 4.319, 13.592], [3.237, 0.003, 13.592], [3.355, 2.805, 13.593], [0.863, 7.121, 13.593], [3.363, 5.822, 13.594], [0.871, 1.506, 13.594], [2.49, 4.315, 15.722], [4.982, -0.002, 15.722], [4.983, 2.877, 15.787], [2.491, 7.194, 15.787], [4.983, 5.754, 15.797], [2.491, 1.437, 15.797], [1.648, -0.005, 17.931], [4.158, 7.203, 17.932], [1.666, 2.886, 17.932], [4.162, 1.425, 17.931], [1.67, 5.742, 17.931], [4.14, 4.311, 17.931], [0.832, 1.433, 20.103], [3.322, -0.005, 20.103], [0.829, 4.312, 20.103], [3.326, 2.869, 20.103], [0.834, 7.186, 20.103], [3.324, 5.749, 20.103], [0.016, 2.87, 22.276], [2.487, 1.44, 22.276], [-0.006, 5.756, 22.276], [2.49, 4.295, 22.274], [-0.002, -0.022, 22.274], [2.508, 7.187, 22.276]]}, "structure_relaxed_in_r2scan": {"lattice_angstrom": [[4.984, 0.0, 0.0], [0.0, 8.633, 0.0], [1.667, -0.007, 37.977]], "species": ["Pd", "Pd", "Pd", "Pd", "Pd", "Pd", "Pd", "Pd", "Pd", "Pd", "Pd", "Pd", "Ga", "Ga", "O", "O", "O", "O", "O", "O", "Ga", "Ga", "Ga", "Ga", "O", "O", "O", "O", "O", "O", "Ga", "Ga", "Ga", "Ga", "O", "O", "O", "O", "O", "O", "Ga", "Ga", "Ga", "Ga", "O", "O", "O", "O", "O", "O", "Ga", "Ga", "Ga", "Ga", "O", "O", "O", "O", "O", "O", "Ga", "Ga", "Ga", "Ga", "O", "O", "O", "O", "O", "O", "Ga", "Ga", "Ga", "Ga", "O", "O", "O", "O", "O", "O", "Ga", "Ga", "Ga", "Ga", "O", "O", "O", "O", "O", "O", "Ga", "Ga", "Ga", "Ga", "O", "O", "O", "O", "O", "O", "Ga", "Ga", "Ga", "Ga", "O", "O", "O", "O", "O", "O", "Ga", "Ga", "Pd", "Pd", "Pd", "Pd", "Pd", "Pd", "Pd", "Pd", "Pd", "Pd", "Pd", "Pd", "Pd", "Pd", "Pd", "Pd", "Pd", "Pd", "Pd", "Pd", "Pd", "Pd", "Pd", "Pd", "Pd", "Pd", "Pd", "Pd", "Pd", "Pd"], "cartesian_positions_angstrom": [[2.484, 1.435, -13.585], [4.976, 5.752, -13.585], [4.972, 8.634, -13.575], [2.48, 4.317, -13.575], [2.483, 7.193, -13.515], [4.976, 2.876, -13.515], [1.632, 0.06, -11.367], [4.124, 4.377, -11.367], [4.233, 7.186, -11.363], [1.741, 2.87, -11.363], [4.114, 1.374, -11.364], [1.622, 5.691, -11.364], [0.002, 2.878, -9.486], [2.494, 7.195, -9.486], [4.061, 1.383, -8.951], [1.569, 5.699, -8.951], [4.249, 7.141, -8.948], [1.66, 0.107, -8.947], [1.757, 2.825, -8.948], [4.152, 4.424, -8.948], [2.493, 4.317, -8.037], [4.984, 0.0, -8.038], [4.984, 5.755, -7.704], [2.492, 1.439, -7.704], [3.276, 5.641, -6.722], [3.248, 2.975, -6.722], [0.755, 7.293, -6.722], [0.954, 4.333, -6.723], [3.446, 0.016, -6.723], [0.783, 1.323, -6.722], [0.001, 2.878, -5.896], [2.492, 7.194, -5.895], [4.984, 0.0, -5.287], [2.492, 4.316, -5.288], [1.733, 8.503, -4.478], [4.23, 1.567, -4.478], [1.513, 2.88, -4.478], [4.226, 4.186, -4.479], [1.738, 5.883, -4.478], [4.005, 7.196, -4.479], [2.492, 1.439, -3.657], [0.0, 5.755, -3.657], [0.0, 2.878, -3.064], [2.492, 7.194, -3.064], [0.757, 4.445, -2.24], [3.249, 2.75, -2.24], [0.979, 1.439, -2.24], [3.249, 0.128, -2.24], [0.757, 7.066, -2.24], [3.471, 5.755, -2.24], [2.492, 4.316, -1.417], [0.0, 0.0, -1.417], [2.492, 1.439, -0.823], [0.0, 5.755, -0.823], [4.228, 1.311, 0.0], [1.736, 3.006, 0.0], [4.005, 4.316, 0.0], [1.736, 5.627, 0.0], [4.228, 7.322, 0.0], [1.513, 8.633, 0.0], [0.0, 2.878, 0.823], [2.492, 7.194, 0.823], [2.492, 4.316, 1.417], [4.984, 8.633, 1.417], [3.249, 5.884, 2.24], [0.757, 4.188, 2.24], [3.471, 2.878, 2.24], [0.757, 1.567, 2.24], [3.249, 8.505, 2.24], [0.979, 7.194, 2.24], [0.0, 5.755, 3.064], [2.492, 1.439, 3.064], [0.0, 2.878, 3.657], [2.492, 7.194, 3.657], [1.734, 2.749, 4.48], [4.229, 4.444, 4.481], [1.513, 5.757, 4.481], [4.227, 7.065, 4.481], [1.736, 0.128, 4.481], [4.005, 1.44, 4.481], [2.492, 4.316, 5.299], [4.984, 8.633, 5.298], [-0.0, 5.756, 5.903], [2.492, 1.439, 5.902], [0.76, 7.325, 6.716], [3.472, 8.63, 6.717], [3.252, 3.008, 6.716], [0.979, 4.314, 6.717], [0.754, 1.311, 6.717], [3.246, 5.628, 6.717], [2.492, 7.194, 7.527], [4.984, 2.877, 7.527], [4.984, 8.633, 8.134], [2.492, 4.316, 8.134], [1.738, 8.534, 8.96], [1.537, 2.861, 8.961], [4.23, 4.218, 8.96], [4.03, 7.177, 8.961], [4.201, 1.554, 8.961], [1.709, 5.87, 8.961], [4.984, 5.755, 9.944], [2.492, 1.439, 9.944], [2.492, 7.194, 10.278], [4.984, 2.877, 10.278], [3.416, 5.81, 11.189], [0.924, 1.493, 11.189], [3.324, 2.77, 11.188], [0.736, 4.369, 11.188], [0.832, 7.086, 11.188], [3.228, 0.053, 11.188], [2.491, 4.316, 11.728], [4.983, 8.632, 11.728], [0.746, 4.321, 13.602], [3.239, 0.004, 13.602], [3.348, 2.814, 13.607], [0.856, 7.13, 13.607], [3.358, 5.817, 13.606], [0.866, 1.501, 13.606], [2.497, 4.315, 15.755], [4.989, -0.002, 15.755], [4.993, 2.875, 15.816], [2.501, 7.191, 15.816], [4.99, 5.756, 15.825], [2.498, 1.439, 15.825], [1.66, -0.005, 17.947], [4.17, 7.203, 17.948], [1.678, 2.886, 17.948], [4.174, 1.424, 17.947], [1.681, 5.741, 17.947], [4.152, 4.312, 17.947], [0.832, 1.434, 20.108], [3.322, -0.003, 20.109], [0.83, 4.314, 20.109], [3.326, 2.87, 20.108], [0.833, 7.187, 20.108], [3.324, 5.751, 20.108], [0.003, 2.873, 22.27], [2.474, 1.443, 22.27], [-0.018, 5.76, 22.27], [2.478, 4.298, 22.268], [-0.014, -0.019, 22.268], [2.496, 7.19, 22.27]]}}], "run_times": ["structure search with the learned potential PET-MAD (142 atoms): 768 s on 16 vCPUs (AMD EPYC).", "r²SCAN relaxation in our DFT code (142 atoms): 275 s on 16 vCPUs (AMD EPYC).", "r²SCAN single point in our DFT code (142 atoms): 592 s on 16 vCPUs (AMD EPYC)."]}